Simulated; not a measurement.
{"formula": "Cu3AsO6", "space_group": "C2/c", "property": "orbital make-up of the electronic states", "method": {"name": "r²SCAN, with Löwdin's projections of the states", "program": "our DFT code", "known_error": "In our tests on 61 crystals, our DFT code and VASP agreed within 0.05 eV on a centre and 1 point on a share nine times in ten, but another choice of orbitals often changes a share by 10 to 60% of itself, and typically moves a centre by 0.1 eV, or by 0.3 for an early metal's d and 0.7 for a metal's p."}, "notes": ["Our DFT code projects the states on free atoms' orbitals, made orthogonal by Löwdin's method, and our own script averages over energy, so counts and shares are approximate.", "A shell's centre is the mean energy of the middle 80% of its filled states, over all its element's atoms, and its marks are the means around their 10% and 90% points. Its count includes its share of the bonds, so a formally empty shell has one too.", "What a shell has below the lowest energy that is counted, as in the 2s bands of N, O and F, is left out, so its count can be short.", "Energies are from the valence-band top, and states are counted down to −12 eV, or −17 for As 4s. A shell may have gaps between its marks, so its centre is a mean and needn't be a level. Weight in a distant band can pull a mark far out, and the centre too.", "The shares of the highest filled and the lowest empty state are means over any states that are degenerate with them. Those within 0.3 eV can differ, since a flatter band nearby can outweigh that state.", "The rest of the states lies in shells that aren't named, such as most elements' outer s, or in no orbital, as between the atoms. Most metals' empty p shells aren't projected on, so their neighbours' counts and shares take in part of that weight.", "The remaining notes are on the crystal's structure and ground state.", "r²SCAN can choose the wrong magnetic order, or give one to a crystal that really has none."], "caution": "The crystal's structure or ground state is in some doubt; see the notes after the results.", "structure": {"cell": {"a": 8.428, "b": 8.403, "c": 5.736, "beta": 92.85}, "sites": [["Cu", "4e", 0, 0.5668, 0.25], ["Cu", "8f", 0.1302, 0.1316, 0.4177], ["As", "4c", 0.25, 0.25, 0], ["O", "8f", 0.1028, 0.1019, 0.0818], ["O", "8f", 0.1159, 0.4129, 0.0527], ["O", "8f", 0.1708, 0.2661, 0.6909]], "relaxed_in": "r²SCAN", "starting_structure": "a calculated one from the Alexandria database"}, "values": {"filled_shells": {"Cu 3d": {"electrons_per_atom": 9.1, "centre_eV": -2.7, "lower_mark_eV": -5.3, "upper_mark_eV": -0.9}, "As 4s": {"electrons_per_atom": 0.6, "centre_eV": -10.23, "lower_mark_eV": -10.8, "upper_mark_eV": -5.9}, "As 4p": {"electrons_per_atom": 1.1, "centre_eV": -6.51, "lower_mark_eV": -7.5, "upper_mark_eV": -2.7}, "O 2p": {"electrons_per_atom": 5.0, "centre_eV": -3.9, "lower_mark_eV": -7.2, "upper_mark_eV": -0.9}}, "shares_within_0.3_eV_of_the_valence_band_top_percent": {"O 2p": 51, "Cu 3d": 46, "the rest": 2}, "shares_within_0.3_eV_of_the_conduction_band_bottom_percent": {"Cu 3d": 50, "O 2p": 45, "the rest": 4}, "shares_of_the_highest_filled_state_percent": {"O 2p": 54, "Cu 3d": 44, "the rest": 2}, "shares_of_the_lowest_empty_state_percent": {"Cu 3d": 52, "O 2p": 43, "As 4s": 1, "the rest": 4}}, "ground_state": {"method": "r²SCAN", "program": "our DFT code", "energy_above_hull_meV_per_atom": 74, "magnetic_order": "antiferromagnetic"}, "notes_on_the_results": {"notes": ["The remaining notes are on the crystal's structure and ground state.", "The crystal's relaxation began in space group R-3 with 20 atoms in the primitive cell, and didn't keep that symmetry.", "Without a U, the gap in r²SCAN of a compound with moments on an open d shell can be several times too narrow."]}, "run_times": {"this_property": ["Our DFT code, r²SCAN single point with density of states (20 atoms, 5×5×5 k-mesh, 10×10×10 k-mesh for the density of states, spin-polarised): 5.4 min on 16 vCPUs (Intel Xeon)."]}}